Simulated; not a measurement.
{"property": "hyperfine couplings of a paramagnetic defect, as ESR and ENDOR would see them", "host": "bixbyite In₂O₃", "formula": "In2O3", "defect": "Sn on a site of In next to an interstitial O", "symbol": "Sn_In–O_i", "charge": 0, "spin_S": "1/2", "lies_on": "site 2 of In's 2 kinds (6 O at a mean 2.19 Å in the crystal)", "method": "Every coupling is calculated by DFT, and not measured, in the plane-wave PAW program VASP 6.6.1 (a patched build), with the tensors as in Szász, Hornos, Marsman and Gali (Phys. Rev. B 88, 075202). Each is under its method's name: the screened hybrid HSE06; DD-PBE0, an unscreened hybrid with a share of 1/ε∞ = 0.232 of exact exchange (with ε∞ from r²SCAN in our DFT code); the meta-GGA r²SCAN; or the GGA PBEsol. With less exact exchange a trapped carrier tends to spread further. The cell has 160 sites, on r²SCAN's lattice from our DFT code, with the Γ point alone, a cutoff of 400 eV and the PAW files In_d, O and Sn_d_GW. The starting structure and the spin came from an earlier search over sites, shapes and spins, in r²SCAN and HSE06 in our DFT code. HSE06 relaxed it at that spin, aiming at forces under 0.05 eV/Å. Each method was then made self-consistent at that one structure and spin, from HSE06's orbitals. The contact term includes VASP's perturbative term for the core's polarisation at O, which VASP finds with a GGA's potential in every method. It leaves out the frozen core's polarisation at In and Sn. The calculation is scalar-relativistic, with no spin–orbit coupling, and so has no g shift and no orbital term. It has no vibrations either. Nuclear spins, moments and abundances are from EasySpin's table, after Stone (IAEA INDC(NDS)-0658 and 0650).", "lab_check": "For nuclei other than transition-metal guests' own, the method passed its check against 73 measured couplings of 45 centres: HSE06's median error in a coupling's size was 7%, with 65 within 30%. DD-PBE0's was 7%, r²SCAN's 10% and PBEsol's 19%. HSE06's median error in 16 measured quadrupole couplings' sizes was 8%, and 58 of 71 centres had the point group of their source's model. Signs weren't checked, and many of the measured values were read from abstracts or from others' tables. Another 8 measured centres have no finished calculation.", "known_error": "In tests in HSE06 on a few centres, the largest coupling of the atom with the most spin changed by up to 7% in a cell twice as large (5 centres, in SiC, AlN, Si₃N₄ and HfO₂), by up to 3% with a higher cutoff and finer grids (9 centres), and by under 1% when relaxed further (10). In the first two of those tests, weaker couplings changed by up to 11% and 6%. All of those were at the Γ point. For five more centres in smaller cells of InGaZnO₄, In₂O₃ and ZnO, three of them at a mean-value point, the higher cutoff and finer grids changed none by over 4%. In narrower gaps the spin reaches further, and the errors are larger: for Se⁺ in Si, in PBEsol, 512 sites on a mesh changed the nearest Si's coupling by about 20%, and a weaker one by over a factor of two. Each PAW file was tested on a few small radicals or free ions, against all-electron X2C in PySCF in the same functional, with the coupling's operator by our own code. Each isotope below has VASP's error in a for the worst test with s-like spin, and for the worst with pure p or d spin, whose a comes from polarisation alone, where there was such a test. Those errors are percentages of the all-electron HSE06 value, and a positive one lies on the side away from zero. With p or d spin, much of r²SCAN's and PBEsol's difference from HSE06 in a is this error in the core's treatment, so b and the atoms' spins compare the functionals more fairly. The field gradients weren't tested in that way. Quadrupole couplings of B, Zn, Ga, Ge and In may be somewhat off. Searching 61 defects again, with three times the random moves, found a lower state at 7 of their 183 stable charges (4%).", "definitions": "Couplings are for H = S·A·I, with the state's whole spin S, and include the sign of the isotope's magnetic moment. The isotropic part a is the contact term. The axial part b is half of the dipolar principal value of largest size, so an axial tensor has a + 2b along its axis and a − b across it. At g = 2, 28.0 MHz splits a line by 1 mT. Vzz is the electric field gradient's principal value of largest size, and η is |Vxx − Vyy|/|Vzz|. In the methods other than HSE06, b and Vzz are from the principal values whose axes lie nearest to HSE06's. An atom's spin is the net spin, in electrons, of all the space that is nearer to it than to any other atom, so a vacancy's is shared among its neighbours. The parts by angular momentum are those within its PAW sphere, which misses much of a diffuse orbital and can take in some of a neighbour's. Places are in Å from the defect's middle. They and the axes are in the Cartesian frame of the primitive cell below. A small v is a vacancy.", "notes": ["In the search this charge was never the lowest, at any Fermi level in the gap, so it would be seen only out of equilibrium, as after light or irradiation."], "structure_in_HSE06": {"in_words": "One O lies between the sites, with 1 Sn at 2.04 Å, 2 In at 2.11 to 2.53 Å and 4 O at 2.14 to 2.69 Å. One Sn lies on a 6-fold site of In, with 7 O at 2.04 to 2.22 Å. Those two atoms are 2.04 Å apart. Of the host's other atoms, these have drawn apart: In–O from 2.21 to 2.88 Å.", "atoms_as_element_x_y_z_spin": ["O 0.64 0.77 -0.19 0.60", "Sn -0.64 -0.77 0.19 -0.01", "O 0.70 -0.24 1.69 0.36", "O 0.85 -1.84 -0.81 -0.01", "In 2.33 1.82 0.51 -0.01", "O -1.85 0.53 1.36 0.00", "O -1.83 -2.16 -0.90 0.00", "O -1.37 -2.14 1.75 0.00", "O -1.53 0.50 -1.40 0.02", "O 1.39 3.04 -0.97 0.03", "In -0.22 2.06 -2.19 0.00", "O 3.34 0.65 -0.96 0.00", "O 0.89 2.87 1.83 0.00", "In 2.23 -0.75 -2.21 0.00", "O 0.84 0.54 -3.23 0.01"]}, "spin_on_all_atoms_by_element": {"HSE06": {"In": -0.01, "O": 1.02, "Sn": -0.01}, "DD-PBE0": {"In": -0.01, "O": 1.01, "Sn": -0.01}, "r²SCAN": {"In": -0.01, "O": 1.01, "Sn": -0.01}, "PBEsol": {"In": 0.0, "O": 1.0, "Sn": -0.01}}, "isotopes": {"¹¹⁹Sn": {"I": "1/2", "γ/2π_MHz/T": -15.966, "natural_abundance_percent": 8.59, "tests_on_radicals": {"with s-like spin": {"all_electron_a_in_HSE06_MHz": -4108, "VASP's_error_percent": {"HSE06": -2, "r²SCAN": -3, "PBEsol": 4}}, "with pure p spin": {"all_electron_a_in_HSE06_MHz": -1134, "VASP's_error_percent": {"HSE06": -9, "r²SCAN": -22, "PBEsol": 8}}, "VASP's_error_in_b_in_HSE06_percent": 0}}, "¹⁷O": {"I": "5/2", "γ/2π_MHz/T": -5.774, "Q_barn": -0.0256, "natural_abundance_percent": 0.038, "tests_on_radicals": {"with s-like spin": {"all_electron_a_in_HSE06_MHz": -275, "VASP's_error_percent": {"HSE06": 3, "r²SCAN": 15, "PBEsol": 6}}, "with pure p spin": {"all_electron_a_in_HSE06_MHz": -58.8, "VASP's_error_percent": {"HSE06": 5, "r²SCAN": 69, "PBEsol": 19}}, "VASP's_error_in_b_in_HSE06_percent": 2}}, "¹¹⁵In": {"I": "9/2", "γ/2π_MHz/T": 9.386, "Q_barn": 0.77, "natural_abundance_percent": 95.71, "tests_on_radicals": {"with s-like spin": {"all_electron_a_in_HSE06_MHz": 3007, "VASP's_error_percent": {"HSE06": -3, "r²SCAN": 0, "PBEsol": 1}}, "with pure p spin": {"all_electron_a_in_HSE06_MHz": -489, "VASP's_error_percent": {"HSE06": -3, "r²SCAN": 2, "PBEsol": -2}}, "VASP's_error_in_b_in_HSE06_percent": 0}}}, "about_the_shells": "No symmetry was imposed on the runs. The approximate point group has those of the crystal's operations that keep the nearby atoms within 0.07 Å (0.2 Å in a flexible network, if its bonds match), and the main spins and their couplings within 15%, in HSE06 or on a mesh if one was run. Spins and tensors are averaged over it, since the supercell and its k-point often have less symmetry than the defect. Where they split like nuclei by more than that, the group found is too low. A shell is the nuclei of one element that lie about as far from the defect's middle and whose principal values match within about 5% of the largest, by symmetry or by chance. Its values are their mean, and its place, neighbours and axis are those of one of them. Only the defect's own atoms, those with the most spin and the most strongly coupled are given, and none that lies nearly as close to the defect's image in the next cell. The values are for one frozen structure, whose spin can be gathered on fewer atoms than ESR finds. A real centre that hops or tunnels between like distortions shows their average, and one on another of the host's sites may differ.", "approximate_point_group": "C1", "shells": [{"nucleus": "¹¹⁹Sn", "count": 1, "role": "the defect's own", "place_Å": "-0.64 -0.77 0.19", "from_the_nearest_atom_with_the_most_spin_Å": 2.04, "neighbours": "7 O at 2.04 to 2.22 Å", "spin_on_each_atom": {"HSE06": -0.009, "DD-PBE0": -0.009, "r²SCAN": -0.008, "PBEsol": -0.006}, "spin_in_its_sphere_in_HSE06": {"s": -0.007, "p": -0.008, "d": -0.001, "f": 0.001}, "isotropic_a_MHz": {"HSE06": 310, "DD-PBE0": 302, "r²SCAN": 267, "PBEsol": 220}, "axial_b_MHz": {"HSE06": 8.79, "DD-PBE0": 8.55, "r²SCAN": 7.28, "PBEsol": 4.63}, "principal_values_in_HSE06_MHz": [328, 303, 300], "axis_of_b_in_HSE06": "0.78 0.49 0.39"}, {"nucleus": "¹⁷O", "count": 1, "role": "the defect's own and the one with the most spin in HSE06", "place_Å": "0.64 0.77 -0.19", "neighbours": "1 Sn at 2.04 Å, 1 In at 2.11 Å and 1 O at 2.14 Å", "spin_on_each_atom": {"HSE06": 0.601, "DD-PBE0": 0.596, "r²SCAN": 0.568, "PBEsol": 0.515}, "spin_in_its_sphere_in_HSE06": {"s": 0.01, "p": 0.511}, "isotropic_a_MHz": {"HSE06": -42.3, "DD-PBE0": -40.5, "r²SCAN": -77.6, "PBEsol": -29.0}, "core's_part_of_a_in_HSE06_MHz": 83.2, "axial_b_MHz": {"HSE06": -95.9, "DD-PBE0": -95.3, "r²SCAN": -91.3, "PBEsol": -80.3}, "principal_values_in_HSE06_MHz": [-234, 54.6, 52.6], "axis_of_b_in_HSE06": "0.16 -0.43 0.89", "quadrupole_coupling_eQVzz/h_MHz": {"HSE06": -10.3, "DD-PBE0": -10.2, "r²SCAN": -9.55, "PBEsol": -8.34}, "η_in_HSE06": 0.71}, {"nucleus": "¹⁷O", "count": 1, "place_Å": "0.70 -0.24 1.69", "from_the_nearest_atom_with_the_most_spin_Å": 2.14, "neighbours": "1 Sn at 2.08 Å, 2 In at 2.09 to 2.16 Å and 1 O at 2.14 Å", "spin_on_each_atom": {"HSE06": 0.356, "DD-PBE0": 0.357, "r²SCAN": 0.362, "PBEsol": 0.37}, "spin_in_its_sphere_in_HSE06": {"s": 0.012, "p": 0.312}, "isotropic_a_MHz": {"HSE06": -75.4, "DD-PBE0": -73.3, "r²SCAN": -87.3, "PBEsol": -54.0}, "core's_part_of_a_in_HSE06_MHz": 51.6, "axial_b_MHz": {"HSE06": -59.7, "DD-PBE0": -59.8, "r²SCAN": -60.0, "PBEsol": -58.8}, "principal_values_in_HSE06_MHz": [-195, -16.2, -15.3], "axis_of_b_in_HSE06": "-0.16 -0.51 0.85", "quadrupole_coupling_eQVzz/h_MHz": {"HSE06": -3.88, "DD-PBE0": -3.88, "r²SCAN": -3.74, "PBEsol": -3.74}, "η_in_HSE06": 0.08}, {"nucleus": "¹¹⁵In", "count": 1, "place_Å": "-0.22 2.06 -2.19", "from_the_nearest_atom_with_the_most_spin_Å": 2.53, "neighbours": "6 O at 2.12 to 2.28 Å", "spin_on_each_atom": {"HSE06": 0.003, "DD-PBE0": 0.003, "r²SCAN": 0.003, "PBEsol": 0.005}, "spin_in_its_sphere_in_HSE06": {"s": -0.004, "p": -0.001, "d": 0.004}, "isotropic_a_MHz": {"HSE06": -105, "DD-PBE0": -103, "r²SCAN": -103, "PBEsol": -63.3}, "axial_b_MHz": {"HSE06": 3.36, "DD-PBE0": 3.39, "r²SCAN": 3.07, "PBEsol": 3.66}, "principal_values_in_HSE06_MHz": [-108, -108, -97.9], "axis_of_b_in_HSE06": "0.34 -0.55 0.76", "quadrupole_coupling_eQVzz/h_MHz": {"HSE06": 165, "DD-PBE0": 165, "r²SCAN": 157, "PBEsol": 154}, "η_in_HSE06": 0.84}, {"nucleus": "¹¹⁵In", "count": 1, "place_Å": "2.33 1.82 0.51", "from_the_nearest_atom_with_the_most_spin_Å": 2.11, "neighbours": "6 O at 2.11 to 2.22 Å", "spin_on_each_atom": {"HSE06": -0.007, "DD-PBE0": -0.006, "r²SCAN": -0.005, "PBEsol": -0.004}, "spin_in_its_sphere_in_HSE06": {"s": -0.003, "p": -0.005}, "isotropic_a_MHz": {"HSE06": -76.1, "DD-PBE0": -73.5, "r²SCAN": -63.8, "PBEsol": -50.0}, "axial_b_MHz": {"HSE06": -2.21, "DD-PBE0": -2.14, "r²SCAN": -1.72, "PBEsol": -1.04}, "principal_values_in_HSE06_MHz": [-80.5, -74.2, -73.6], "axis_of_b_in_HSE06": "0.57 0.76 -0.31", "quadrupole_coupling_eQVzz/h_MHz": {"HSE06": 193, "DD-PBE0": 192, "r²SCAN": 184, "PBEsol": 188}, "η_in_HSE06": 0.28}, {"nucleus": "¹¹⁵In", "count": 1, "place_Å": "-0.25 1.36 2.80", "from_the_nearest_atom_with_the_most_spin_Å": 3.17, "neighbours": "6 O at 2.13 to 2.31 Å", "spin_on_each_atom": {"HSE06": -0.003, "DD-PBE0": -0.003, "r²SCAN": -0.003, "PBEsol": -0.002}, "spin_in_its_sphere_in_HSE06": {"s": -0.002, "p": -0.002}, "isotropic_a_MHz": {"HSE06": -54.7, "DD-PBE0": -53.6, "r²SCAN": -59.7, "PBEsol": -57.5}, "axial_b_MHz": {"HSE06": -1.22, "DD-PBE0": -1.18, "r²SCAN": -1.32, "PBEsol": -1.06}, "principal_values_in_HSE06_MHz": [-57.1, -53.8, -53.1], "axis_of_b_in_HSE06": "-0.42 0.70 0.58", "quadrupole_coupling_eQVzz/h_MHz": {"HSE06": 202, "DD-PBE0": 201, "r²SCAN": 193, "PBEsol": 193}, "η_in_HSE06": 0.22}, {"nucleus": "¹¹⁵In", "count": 1, "place_Å": "2.32 -0.84 2.86", "from_the_nearest_atom_with_the_most_spin_Å": 3.84, "neighbours": "6 O at 2.09 to 2.21 Å", "spin_on_each_atom": {"HSE06": 0.002, "DD-PBE0": 0.002, "r²SCAN": 0.002, "PBEsol": 0.003}, "spin_in_its_sphere_in_HSE06": {"s": -0.001, "d": 0.003}, "isotropic_a_MHz": {"HSE06": -41.2, "DD-PBE0": -39.7, "r²SCAN": -48.1, "PBEsol": -36.2}, "axial_b_MHz": {"HSE06": 3.82, "DD-PBE0": 3.88, "r²SCAN": 3.6, "PBEsol": 4.07}, "principal_values_in_HSE06_MHz": [-45.2, -44.9, -33.6], "axis_of_b_in_HSE06": "0.92 -0.11 0.37", "quadrupole_coupling_eQVzz/h_MHz": {"HSE06": 148, "DD-PBE0": 148, "r²SCAN": 140, "PBEsol": 142}, "η_in_HSE06": 0.79}, {"nucleus": "¹⁷O", "count": 1, "place_Å": "1.39 3.04 -0.97", "from_the_nearest_atom_with_the_most_spin_Å": 2.52, "neighbours": "4 In at 2.08 to 2.25 Å", "spin_on_each_atom": {"HSE06": 0.025, "DD-PBE0": 0.025, "r²SCAN": 0.03, "PBEsol": 0.036}, "spin_in_its_sphere_in_HSE06": {"s": 0.001, "p": 0.023}, "isotropic_a_MHz": {"HSE06": -6.52, "DD-PBE0": -6.43, "r²SCAN": -7.74, "PBEsol": -5.47}, "core's_part_of_a_in_HSE06_MHz": 3.76, "axial_b_MHz": {"HSE06": -4.87, "DD-PBE0": -4.91, "r²SCAN": -5.63, "PBEsol": -6.1}, "principal_values_in_HSE06_MHz": [-16.3, -1.77, -1.53], "axis_of_b_in_HSE06": "0.51 0.85 0.15", "quadrupole_coupling_eQVzz/h_MHz": {"HSE06": 1.19, "DD-PBE0": 1.19, "r²SCAN": 1.15, "PBEsol": 1.01}, "η_in_HSE06": 0.34}], "agreement_between_methods": {"about": "Each is against HSE06. The overlap is 1 − Σ|s − s′|/Σ(|s| + |s′|) over all atoms, and is 1 where their spins are the same. The counts and the mean are over the shells above that have a principal value of 5 MHz or more in HSE06, and the mean is of the changes' sizes, in the principal value whose axis lies nearest to that of HSE06's largest. DD-PBE0 has nearly HSE06's share of exact exchange in this host, so their agreement is little test.", "DD-PBE0": {"overlap_of_the_atoms'_spins": 1.0, "shells_with_the_same_sign_of_a": "8 of 8", "same_strongest_shell": true, "mean_change_in_the_largest_principal_value_percent": 2}, "r²SCAN": {"overlap_of_the_atoms'_spins": 0.97, "shells_with_the_same_sign_of_a": "8 of 8", "same_strongest_shell": true, "mean_change_in_the_largest_principal_value_percent": 11}, "PBEsol": {"overlap_of_the_atoms'_spins": 0.92, "shells_with_the_same_sign_of_a": "8 of 8", "same_strongest_shell": true, "mean_change_in_the_largest_principal_value_percent": 20}}, "host_crystal": {"space_group": "Ia-3", "primitive_cell_Å": ["5.0785 5.0785 5.0785", "5.0785 -5.0785 -5.0785", "-5.0785 5.0785 -5.0785"], "supercell_matrix": [[-1, 1, 0], [-1, -1, -2], [-1, -2, -1]], "nearest_image_Å": 14.4}, "run_times": ["a rough start in PBEsol or PBEsol+U, an HSE06 relaxation, and the couplings in HSE06 and then in the three other methods, in VASP (161 atoms): 7,420 s on 32 vCPUs (AMD EPYC)."]}